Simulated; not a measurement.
{"formula": "Co2NiAl4", "space_group": "R-3m", "property": "relaxed structure and formation energy", "method": {"name": "r²SCAN", "program": "dft", "known_error": "On alloys and other crystals with few anions or none in our tests, it missed measured formation enthalpies by 0.05 eV per atom and volumes by 1.5% on average. Its competing phases and elements may have used any of our builds. Put on one zero, their energies agreed within 0.13 meV per atom in nine of ten, but about one magnetic run in fifty ended in another state."}, "notes": ["A learned potential took the relaxation's first steps, and DFT finished it. No distortion of lower symmetry was looked for, except any that an order of spins or orbitals brings, so the crystal may be unstable against one.", "The hull is built from a list of measured and predicted phases of these elements, in the same method. Most of those were relaxed by a learned potential and then loosely by DFT, which in a few left the potential's cell as it was.", "In our tests the cohesive energies of 22 transition metals missed by 0.4 eV per atom on average, and a compound carries its elements' errors in proportion.", "The states at the Fermi level are averaged over about 0.1 eV.", "A label such as Al1 counts that element's sites, in the structure's order.", "The formation energy is relative to ferromagnetic fcc Co (lower in r²SCAN than its usual form), ferromagnetic fcc Ni and fcc Al.", "Our list of phases has no other structure of this formula, so none was compared.", "r²SCAN puts the magnetic metals Cr, Fe and Co too low in energy beside many of their compounds, so one that has been made can seem unstable, most of all where that element is among its competing phases. In our tests, the formation energies of CoSb, Co₂P, Zr₂Co, HfCo₂, FeGe, FeSi and Cr₃Si lay about 0.1 to 0.2 eV per atom above measured ones, but those of Pt's alloys with Cr or Fe (CrPt₃, FePt, FePt₃ and Fe₃Pt) lay about as far below."], "structure": {"cell": {"a": 4.004, "c": 19.221}, "sites": [["Co", "6c", 0, 0, 0.2567], ["Ni", "3a", 0, 0, 0], ["Al", "6c", 0, 0, 0.1302], ["Al", "6c", 0, 0, 0.3837]], "relaxed_in": "r²SCAN", "before_relaxation": {"source": "a calculated one from the Alexandria database", "space_group": "R-3m", "cell": {"a": 4.044, "c": 19.371}, "sites": [["Co", "6c", 0, 0, 0.2561], ["Ni", "3a", 0, 0, 0], ["Al", "6c", 0, 0, 0.1301], ["Al", "6c", 0, 0, 0.3837]]}}, "values": {"formation_energy_eV_per_atom": -0.475, "energy_above_hull_meV_per_atom": 78, "cohesive_energy_eV_per_atom": 4.54, "band_gap_eV": 0.0, "states_at_fermi_level_per_eV_per_atom": 0.38, "unenhanced_sommerfeld_coefficient_mJ_per_K2_per_mol_of_atoms": 0.89, "density_g_per_cm3": 5.31, "volume_Å3_per_atom": 12.7, "magnetic_order": "none", "dimensions_of_bonding": 3, "is_polar": false, "nearest_neighbours_Å": {"Co–Al": 2.37, "Ni–Al": 2.5}, "neighbours": {"Co": "8 Al at 2.37 to 2.53 Å and 3 Ni at 2.74 Å", "Ni": "8 Al (2 at 2.50 and 6 at 2.51 Å) and 6 Co at 2.74 Å", "Al1": "4 Co (1 at 2.43 and 3 at 2.53 Å), 1 Ni at 2.50 Å and 6 Al (3 at 2.70 and 3 at 2.77 Å)", "Al2": "4 Co (3 at 2.37 and 1 at 2.44 Å), 3 Ni at 2.51 Å and 3 Al at 2.77 Å"}, "shortest_distances_of_other_pairs_Å": {"Co–Co": 3.75}, "lowest_mixture_of_other_formulas": [{"formula": "CoAl", "space_group": "Pm-3m", "share_of_atoms": 0.476, "formation_energy_eV_per_atom": -0.537, "structure_is_from": "the Materials Project"}, {"formula": "Ni2Al3", "space_group": "P-3m1", "share_of_atoms": 0.357, "formation_energy_eV_per_atom": -0.64, "structure_is_from": "the Materials Project"}, {"formula": "Co2Al5", "space_group": "P6_3/mmc", "share_of_atoms": 0.167, "formation_energy_eV_per_atom": -0.408, "structure_is_from": "the Materials Project"}], "energy_above_that_mixture_meV_per_atom": 78}, "notes_on_the_results": {"notes": ["No lower state came from starting with parallel or opposed spins. The first, coarse run had moments, which died in the relaxation."]}, "run_times": {"relaxation_and_ground_state": ["The learned potential PET-OMat, first guess at the structure, which DFT may not use (7 atoms): 7 s on 4 vCPUs (AMD EPYC).", "r²SCAN single point, 9 runs: from 4 s (7 atoms, 392 k-points, light settings) to 17 s (14 atoms, 196 k-points, spin-polarised, light settings) on 4 vCPUs (AMD EPYC), summing to 90 s.", "r²SCAN single point, 2 runs (14 atoms, 196 k-points, spin-polarised, light settings): 11 s each on 16 vCPUs (AMD EPYC).", "r²SCAN relaxation, 2 runs (7 atoms, 500 k-points, spin-polarised, 5 steps): 7 to 8 s each on 16 vCPUs (AMD EPYC).", "r²SCAN single point with band energies (7 atoms, 500 k-points, bands at 264 k-points): 13 s on 4 vCPUs (AMD EPYC).", "Together these used 17 vCPU-minutes."]}}